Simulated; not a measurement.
{"formula": "BaCa7Mg5", "space_group": "Imm2", "property": "orbital make-up of the electronic states", "method": {"name": "r²SCAN, with Löwdin's projections of the states", "program": "our DFT code", "known_error": "In our tests on 61 crystals, our DFT code and VASP agreed within 0.05 eV on a centre and 1 point on a share nine times in ten, but another choice of orbitals often changes a share by 10 to 60% of itself, and typically moves a centre by 0.1 eV, or by 0.3 for an early metal's d and 0.7 for a metal's p."}, "notes": ["Our DFT code projects the states on free atoms' orbitals, made orthogonal by Löwdin's method, and our own script averages over energy, so counts and shares are approximate.", "A shell's centre is the mean energy of the middle 80% of its filled states, over all its element's atoms, and its marks are the means around their 10% and 90% points. Its count includes its share of the bonds, so a formally empty shell has one too.", "Energies are from the Fermi level, and states are counted down to −17 eV. A shell may have gaps between its marks, so its centre is a mean and needn't be a level. Weight in a distant band can pull a mark far out, and the centre too.", "Densities of states are of both spins, and are converged to about 5%, except beside narrow peaks and in dips. Those at the Fermi level are averaged over about 0.1 eV, so beside a steep edge they take in its tail.", "The empty d shells of Ba and Ca are projected on for the shares, and not for the counts.", "The d shells of Ba and Ca are wide enough to take in part of the neighbours' states, so their weight at the Fermi level can be too high.", "These states are calculated without spin–orbit coupling, which would split Ba 5p."], "caution": "Some of these results are doubtful; see the notes after them.", "structure": {"cell": {"a": 6.732, "b": 11.679, "c": 11.919}, "sites": [["Ba", "2a", 0, 0, 0], ["Ca", "2a", 0, 0, 0.3361], ["Ca", "2a", 0, 0, 0.6464], ["Ca", "2b", 0, 0.5, 0.2603], ["Ca", "4d", 0, 0.3008, 0.4945], ["Ca", "4d", 0, 0.3463, 0.9801], ["Mg", "2b", 0, 0.5, 0.7146], ["Mg", "8e", 0.25, 0.2433, 0.2387]], "relaxed_in": "r²SCAN", "starting_structure": "a calculated one from the Alexandria database"}, "values": {"filled_shells": {"Ba 5p": {"electrons_per_atom": 6.0, "centre_eV": -14.43, "lower_mark_eV": -14.5, "upper_mark_eV": -14.4}}, "states_at_the_fermi_level_per_eV_per_atom": 0.92, "mean_states_per_eV_per_atom_in_ranges_from_the_fermi_level": {"−1.5 to 0 eV": 0.65, "−0.3 to 0 eV": 0.88, "0 to 0.3 eV": 0.84, "0 to 1.5 eV": 1.05}, "shares_at_the_fermi_level_percent": {"Ca 3d": 47, "Ba 5d": 12, "the rest": 41}, "states_at_the_fermi_level_per_eV_per_atom_of_its_element": {"Ba 5d": 1.38, "Ca 3d": 0.81}}, "ground_state": {"method": "r²SCAN", "program": "our DFT code", "energy_above_hull_meV_per_atom": 44, "magnetic_order": "none"}, "notes_on_the_results": {"notes": ["Within 1.5 eV of the Fermi level the density of states, per eV and atom and averaged over about 0.1 eV, is highest (1.27) at +0.75 eV. Within 1.5 eV of the Fermi level it is lowest (0.45) at −1.35 eV.", "The rest of the states lies in shells that aren't named, such as most elements' outer s, or in no orbital, as between the atoms. At the Fermi level it is so large that the named shells are a poor description. Most metals' empty p shells aren't projected on, so their neighbours' counts and shares take in part of that weight."]}, "run_times": {"this_property": ["Our DFT code, r²SCAN single point with density of states, 2 runs (13 atoms, 6×6×6 k-mesh, 11×11×11 k-mesh for the density of states): 1.8 min each on 16 vCPUs (AMD EPYC).", "Of these, the runs added for the analysis of the shells (methods run: r²SCAN) used 29 vCPU-minutes.", "Of these, the runs added for the analysis of the Fermi level (methods run: r²SCAN) used 29 vCPU-minutes.", "A calculation may also rest on runs that weren't added for it."]}}